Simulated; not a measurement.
{"formula": "YRh", "space_group": "Pm-3m", "property": "electron–phonon coupling and superconductivity", "method": {"name": "Harmonic phonons and their coupling to the electrons by linear response in r²SCAN, without spin–orbit coupling, and then the isotropic Eliashberg equations, with an assumed μ* of 0.13, the conventional value (arXiv:cond-mat/9604124), which we take at the phonons' root mean square energy", "program": "dft", "known_error": "In our tests on 39 superconductors it gave 0.3 to 5.5 times the measured transition temperature, and typically 1.3 times, on 20 its λ was typically 1.5 times the value inferred from experiment, and a few metals that hardly superconduct, or don't, got transitions of up to 12 K."}, "notes": ["The mesh of phonons stands for a supercell 14 Å wide. The electrons' smearing of 0.4 eV, with which the phonons were calculated, can hide a weak charge-density wave. For the sums over the Fermi surface, the phonons and their coupling were interpolated onto a much denser mesh.", "A transition temperature of zero means that none was found down to 0.1 K."], "caution": "Some of these results are doubtful; see the notes after them.", "values": {"electron_phonon_coupling_lambda": 0.1, "lambda_by_the_element_that_moves": {"Y": 0.06, "Rh": 0.05}, "three_lowest_branches_share_of_lambda_percent": 64, "most_strongly_coupled_share_of_the_zone_that_gives_half_of_lambda_percent": 19, "superconducting_temperature_K": 0.0, "superconducting_temperature_at_other_mu_star_K": {"0.10": 0, "0.16": 0}, "superconducting_temperature_anisotropic_K": 0.0, "sommerfeld_coefficient_with_phonon_enhancement_mJ_per_K2_per_mol_of_formula_units": 2.4, "states_of_both_spins_at_fermi_level_per_eV_per_atom": 0.46, "plasma_energy_eV": 4.6, "root_mean_square_fermi_speed_1e6_m_per_s": 0.59, "coupling_weighted_logarithmic_mean_phonon_energy_meV": 11, "coupling_weighted_root_mean_square_phonon_energy_meV": 15, "lambda_times_mean_square_phonon_energy_meV2": 23, "phonon_energy_below_which_half_of_lambda_lies_meV": 12, "highest_phonon_energy_meV": 27}, "structure": {"cell": {"a": 3.416}, "sites": [["Y", "1a", 0, 0, 0], ["Rh", "1b", 0.5, 0.5, 0.5]], "relaxed_in": "r²SCAN", "starting_structure": "a measured one from the Crystallography Open Database"}, "ground_state": {"method": "r²SCAN", "program": "dft", "energy_above_hull_meV_per_atom": 0, "magnetic_order": "none"}, "notes_on_the_results": {"notes": ["With an eighth of the points on the mesh for the Fermi surface, λ comes out 3% higher. The density of states on the mesh for the Fermi surface is 3% below the converged one, so λ is probably about as much too low. The figure that is given for the states at the Fermi level is the converged one, and not the mesh's. The phonons' own mesh wasn't refined. At q = (0.5, 0, 0) and q = (0.5, 0.5, 0) in the reciprocal axes of the cell that is given, where a distortion would double the primitive cell, the phonons are merely interpolated, so an instability there could be missed."]}, "run_times": {"this_property": ["r²SCAN single point (2 atoms, 256 k-points): 2 s on 4 vCPUs (AMD EPYC 9R45).", "r²SCAN relaxation, 2 runs (2 atoms, 2 steps): 4 s (2,916 k-points) and 6 s (5,324 k-points) on 4 vCPUs.", "r²SCAN DFPT electron–phonon coupling with its ground state, Boltzmann resistivity and Eliashberg equations (2 atoms, 1,458 k-points, 54-point q-mesh, 27,648-point fine k- and q-mesh): 5.9 min on 16 vCPUs (AMD EPYC).", "Together these used 96 vCPU-minutes."]}}